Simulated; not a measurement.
{"formula": "LiAg2AsSe4", "space_group": "I-4", "property": "Bader charges", "method": {"name": "r²SCAN+rVV10, with Bader's analysis of the density", "program": "our DFT code", "known_error": "In our tests on over 100 crystals, our DFT code's and VASP's mean charges of an element differed by 0.01 e in the median, and by about 0.3 e at most, in perchlorates, where our DFT code's match a calculation with all the electrons."}, "notes": ["A Bader charge is not an oxidation state: in a salt it's usually smaller, and in an alloy it also counts how the atoms share the space.", "Our own script averages the atoms' charges, and gives any maximum of the density on a bond between two like atoms of a non-metal or metalloid to those atoms.", "The remaining notes are on the crystal's structure and ground state.", "r²SCAN+rVV10 puts Cu's and Ag's filled d levels too high, so such a compound's gap is typically 0.6 to 1.1 eV too narrow, and can close."], "values": {"mean_charges_e": {"Li": 0.87, "Ag": 0.34, "As": 0.68, "Se": -0.56}, "mean_basin_volumes_Å3": {"Li": 3.6, "Ag": 23.5, "As": 18.2, "Se": 32.1}}, "structure": {"cell": {"a": 5.928, "c": 11.226}, "sites": [["Li", "2a", 0, 0, 0], ["Ag", "2b", 0, 0, 0.5], ["Ag", "2c", 0, 0.5, 0.25], ["As", "2d", 0, 0.5, 0.75], ["Se", "8g", 0.2193, 0.2647, 0.8725]], "relaxed_in": "r²SCAN+rVV10", "starting_structure": "a calculated one from the Alexandria database"}, "ground_state": {"method": "r²SCAN+rVV10", "program": "our DFT code", "energy_above_hull_meV_per_atom": 53, "magnetic_order": "none"}, "run_times": {"this_property": ["Our DFT code, r²SCAN+rVV10 single point with Bader charges (8 atoms, 200 k-points): 55 s on 4 vCPUs (Intel Xeon)."]}}